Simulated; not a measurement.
{"what": "Modifying a surface, as before an etch: O replaced by 2 Cl, on bare tetragonal SrTiO₃(001), SrO-ended", "coverage": "1 exchange in the cell, which is 0.8 per nm², or 1/4 for each (1×1) cell of the unreconstructed face (a tetragonal cell, with twice the cubic one's area)", "series": "The coverage changes, through 1, 3, 6 and 9 in the cell.", "method": "Plane-wave PAW DFT in our DFT code, with a smooth cutoff centred on 570 eV, a Γ-centred 2×2 mesh, a dipole correction, and Gaussian smearing of 0.02 eV, extrapolated to zero. Slabs and gases were relaxed in r²SCAN+rVV10. RPBE, rev-vdW-DF2 and HSE06 are single points on the r²SCAN+rVV10 structures and lattice, and of those only rev-vdW-DF2 has dispersion. The cell keeps the untreated lattice, so a modified layer can be strained. Energies have no zero-point, thermal or spin–orbit terms, and none is a barrier. Each slab's energy had a search for lower electronic states, spin-polarised ones included (a lighter one in HSE06). Each gas is the lowest of a few shapes, in each functional's own lowest spin, which needn't be the measured ground state.", "starting_surface": "Sr₂₄Ti₁₆O₅₆, over 121.1 Å². The slab was cut from the bulk crystal, with 5 planes, of which the lowest 2 are held. Its back is bare and relaxed. This slab is the plain cut of the crystal's low-temperature form, and leaves out any reconstruction of the real face.", "search": "Basin hopping with short anneals, on the learned potentials PET-MAD-XS and PET-MAD-S (1.6), which have no spin, tried 5,802 structures, with the added atoms on the surface, in its bonds and beneath it. The lowest structures with other added elements were also tried here, first on a learned potential. The surface's own atoms could move, but none was added or lost beyond the exchange, which fixes only the net composition. A structure didn't count if a molecule had come off, if two like added atoms had bonded, if one lay among the held atoms, or if it stood over 6 Å above the starting top. DFT calculated 3 of them and relaxed 2, with PET-MAD-S choosing the optimiser's steps. The lowest in this cell needn't be the real surface's form, nor one that it can reach.", "known_errors": "This surface's values haven't been checked against measurements. On elemental metals, r²SCAN+rVV10 overbound 14 measured adatoms by a mean 12% of their bonds (0.41 eV), and RPBE erred by 5%. Against nine measured enthalpies of reactions among main-group gases, the bare electronic energies were off by a mean 2% (0.16 eV) in r²SCAN+rVV10, 8% in RPBE, 5% in rev-vdW-DF2 and 2% in HSE06. Against four of tungsten's fluorides, which also lack spin–orbit coupling, r²SCAN+rVV10 overbound by a mean 7% (0.9 eV). Removal energies haven't been checked against measurements, and aren't etch rates. They can jump by several eV between coverages, with how well the hole heals. Of about 1,600 whose remaining atoms another calculation also reached, a fifth were over 10% lower with the rest in its lowest known form. RPBE's removal energies can be far below the others'. In one test each on Si, TiN and HfO₂, relaxing the slabs in RPBE at its own volume raised them by 1, 5 and 19% (up to 0.65 eV), which closed under a fifth of that difference. A second search, twice as hard and from another seed, ended over 0.05 eV a cell above or below the first in 3 of 78 plain overlayers, and in 33 of 76 rebuilt layers. Those 33 differed by a median 3% of the mean reaction energy (0.04 eV), and four by over 10%. On the same structures and one k-point, VASP differed from our DFT code by a mean 0.7% in both 173 reaction energies (0.01 eV) and 100 removal energies (0.03 eV).", "lowest_structure_in_r²SCAN+rVV10": "The added atoms lie on the surface, and break none of its back bonds.", "reaction_energies_eV (negative is downhill)": [{"reaction": "O(surface) + 2 HCl(g) → 2 Cl(surface) + H₂O(g)", "mean_from_the_starting_surface": {"r²SCAN+rVV10": -3.62, "RPBE": -3.34, "rev-vdW-DF2": -3.36, "HSE06": -3.56}, "methods_on_its_sign": "they agree"}, {"reaction": "O(surface) + Cl₂(g) → 2 Cl(surface) + 1/2 O₂(g)", "mean_from_the_starting_surface": {"r²SCAN+rVV10": -3.06, "RPBE": -2.79, "rev-vdW-DF2": -2.66, "HSE06": -2.9}, "methods_on_its_sign": "they agree"}], "taking_off_an_atom": {"about": "The energy to take one atom of the surface into the gas, alone or with ligands from within 5 Å. PET-MAD-S ranked up to 12 unlike atoms that have enough within that reach, mostly with only their own and the nearest others, and DFT relaxed what the easiest of those left behind. That had no further search, so each value is an upper bound on its reaction's energy in this cell. A lone atom was taken from a modified site. Bonds and moves are net changes, since a like atom can drop into the hole. Only these products were tried.", "from_this_surface": [{"leaves_as": "SrCl₂(g)", "its_unpaired_electrons_in_r²SCAN+rVV10": 0, "energy_eV": {"r²SCAN+rVV10": 6.13, "RPBE": 4.29, "rev-vdW-DF2": 5.63, "HSE06": 5.18}, "methods_on_the_sign": "they agree", "bonds_cut": {"Sr–O": 5, "Ti–Cl": 1, "Sr–Cl": 5}, "net_bonds_gained_by_the_rest": {"Sr–O": 1}, "its_ligands": "It had 1 of its 2 ligands, and took 1 from other atoms.", "atoms_tried": 2, "largest_move_of_the_rest_Å": 0.37}]}, "the_modified_layer": {"about": "All in r²SCAN+rVV10, as means over each group. For the surface's own atoms, two numbers are the values before and after the modification. Bonds are judged by distance. A back bond joins two of the starting surface's atoms, other than H and terminal groups, and counts as broken once it's 25% longer or another atom has gone into it. ICOHP (more negative for a stronger covalent bond, and not a bond energy) and the bond order ICOBI come from our DFT code's own, still provisional projection, and compare only between bonds of the same elements. Bader's charges are left out where their basins are in doubt. Löwdin's depend on the projection, and show only trends.", "added_atoms": [{"atoms": "1 Cl, bonded to 4 Sr and 1 Ti", "height_over_those_Å": 1.48, "Bader_charge_e": -0.84, "Löwdin_charge_e": -0.7, "Cl–Ti": {"length_Å": 3.086, "ICOHP_eV": -0.7, "ICOBI": 0.11}, "Cl–Sr": {"length_Å": 3.099, "range_Å": [3.07, 3.13], "ICOHP_eV": -0.69, "ICOBI": 0.09}}, {"atoms": "1 Cl, bonded to 2 Sr", "height_over_those_Å": 2.26, "Bader_charge_e": -0.85, "Löwdin_charge_e": -0.77, "Cl–Sr": {"length_Å": 2.924, "range_Å": [2.9, 2.95], "ICOHP_eV": -1.15, "ICOBI": 0.18}}], "lowest_and_highest_added_atom_over_the_starting_top_Å": [1.0, 2.3], "mean_distance_to_the_nearest_like_added_atom_Å": {"Cl": 4.73}, "the_surface's_atoms": [{"atoms": "4 Sr, bonded to 1 Cl of the added atoms", "rise_Å": 0.1, "Bader_charge_e": [1.61, 1.62], "change_of_Löwdin_charge_e": 0.0, "back_bonds_an_atom": {"before": 6.2, "kept": 5.8, "lost_in_the_exchange": 0.5, "new": {"O": 0.8}}, "kept_back_bonds": {"to": "O", "length_Å": [2.664, 2.684], "ICOHP_eV": [-0.62, -0.61], "ICOBI": [0.086, 0.082]}}, {"atoms": "1 Sr, bonded to 2 Cl of the added atoms", "rise_Å": 0.27, "Bader_charge_e": [1.61, 1.63], "change_of_Löwdin_charge_e": -0.02, "back_bonds_an_atom": {"before": 7.0, "kept": 7.0}, "kept_back_bonds": {"to": "O", "length_Å": [2.68, 2.775], "ICOHP_eV": [-0.64, -0.53], "ICOBI": [0.091, 0.072]}}, {"atoms": "1 Ti, bonded to 1 Cl of the added atoms", "rise_Å": -0.16, "Bader_charge_e": [2.32, 2.27], "change_of_Löwdin_charge_e": -0.03, "back_bonds_an_atom": {"before": 6.0, "kept": 5.0, "lost_in_the_exchange": 1.0}, "kept_back_bonds": {"to": "O", "length_Å": [1.957, 1.897], "ICOHP_eV": [-4.44, -5.23], "ICOBI": [0.62, 0.785]}}], "broken_back_bonds_in_the_cell": 0}, "levels_eV": {"about": "The edges are the highest filled and lowest empty levels on the mesh, from the vacuum over the top face. The whole slab's are often states of its untreated back, so the upper half's take only levels with a third or more of their weight above about the starting slab's middle, and can jump by 1 eV or more as a level crosses that share. They are a thin slab's, which may be surface states, and aren't the bulk's ionisation energy or electron affinity.", "edges": {"r²SCAN+rVV10": {"before": {"whole_slab": [-4.13, -1.73], "upper_half": [-4.13, -1.73]}, "after": {"whole_slab": [-5.65, -3.3], "upper_half": [-5.65, -3.15]}}, "HSE06": {"before": {"whole_slab": [-4.77, -1.25], "upper_half": [-4.77, -1.25]}, "after": {"whole_slab": [-6.32, -2.87], "upper_half": [-6.32, -2.7]}}}, "rise_of_the_vacuum_level_over_the_held_atoms'_potential": {"r²SCAN+rVV10": 1.6, "RPBE": 1.56, "rev-vdW-DF2": 1.52, "HSE06": 1.66}}, "other_structures": {"others_that_r²SCAN+rVV10_relaxed_to_within_0.01_to_0.2_eV_a_cell": 0}, "structure": {"about": "Relaxed in r²SCAN+rVV10, in Cartesian Å, and without its 40 deepest atoms.", "cell": [[11.005, 0.0, 0.0], [0.0, 11.005, 0.0], [0.0, 0.0, 27.0]], "added": ["Cl 9.46 4.25 12.13", "Cl 2.75 2.73 10.84"], "others": ["Sr 10.77 2.82 9.91", "Sr 8.27 5.57 9.85", "O 5.56 5.58 9.84", "O 10.95 10.96 9.84", "O 2.74 8.25 9.82", "O 5.56 10.96 9.82", "O 8.24 8.25 9.81", "O 0.12 5.73 9.78", "O 8.14 2.54 9.77", "Sr 5.61 2.73 9.72", "Sr 2.72 5.64 9.70", "Sr 2.75 10.89 9.68", "Sr 10.98 8.28 9.67", "Sr 8.22 10.97 9.66", "Sr 5.52 8.26 9.65", "O 1.31 4.00 8.06", "O 4.01 4.17 8.06", "O 4.16 1.48 8.04", "O 9.54 4.21 8.02", "O 1.50 1.31 8.01", "Ti 5.51 5.51 7.97", "Ti 11.00 0.04 7.96", "Ti 11.00 5.51 7.96", "Ti 8.24 2.75 7.93", "Ti 5.50 0.00 7.92", "Ti 8.26 8.25 7.90", "Ti 2.74 8.25 7.90", "O 6.78 4.04 7.89", "O 1.31 9.56 7.88", "O 4.20 6.94 7.88", "O 4.05 9.70 7.87", "O 9.72 1.47 7.87", "O 9.55 9.71 7.85", "O 6.94 6.81 7.85", "O 6.80 9.56 7.84", "O 9.71 6.96 7.84", "O 1.48 6.81 7.78", "O 6.93 1.29 7.78", "Ti 2.73 2.76 7.75", "O 2.74 2.77 5.96", "Sr 8.26 5.51 5.95", "Sr 10.93 2.76 5.94", "Sr 10.99 8.27 5.94", "Sr 5.51 8.25 5.93", "Sr 8.26 10.99 5.93", "O 5.46 5.46 5.93", "O 0.01 5.43 5.93", "Sr 5.58 2.75 5.93", "Sr 2.74 10.93 5.92", "O 0.04 0.03 5.92", "Sr 2.77 5.58 5.92", "O 5.43 0.02 5.91", "O 8.27 2.78 5.91", "O 2.77 8.28 5.90", "O 8.25 8.26 5.90"]}, "run_times": ["r²SCAN+rVV10 relaxation of the starting surface in our DFT code, with other functionals' single points (96 atoms): 449 s on 16 vCPUs (AMD EPYC).", "r²SCAN+rVV10 relaxations of a gas in our DFT code, with other functionals' single points, 5 runs (2 to 3 atoms): 93 to 800 s each on 8 vCPUs (AMD EPYC).", "relaxations with the treatment undone, on the learned potential PET-MAD-S (1.6): 201 s on 16 vCPUs (Intel Xeon).", "HSE06 single points in our DFT code, from r²SCAN+rVV10's states (96 atoms): 1,074 s on 32 vCPUs (Intel Xeon).", "basin hopping on the learned potentials PET-MAD-XS and PET-MAD-S (1.6), 2 runs (97 atoms): 1,219 to 1,223 s each on 16 vCPUs (AMD EPYC).", "r²SCAN+rVV10 relaxations of a coverage's candidates in our DFT code, with other functionals' single points (97 atoms): 1,554 s on 16 vCPUs (Intel Xeon).", "relaxations with a learned potential, and not DFT, 2 runs (97 atoms): 1 s each on one shared H100.", "r²SCAN+rVV10 relaxations of the surfaces that products leave behind, in our DFT code, with other functionals' single points (94 atoms): 755 s on 16 vCPUs (Intel Xeon).", "HSE06 single points in our DFT code, from r²SCAN+rVV10's states (97 atoms): 69 s on one H100."]}